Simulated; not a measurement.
{"formula": "TlBaVO4", "space_group": "Pnma", "property": "refractive index and optical absorption", "method": {"name": "r²SCAN by independent particles, moved to HSE06's gap, without excitons, local fields, phonons or spin–orbit coupling", "program": "dft", "known_error": "In our tests on 54 crystals with direct gaps over 1.2 eV, it missed the refractive index measured below the gap by 3% on average, while Abbe numbers were about a quarter too high, and absorption near the edge was often only half the measured."}, "notes": ["If p, d or f levels of Tl form a band edge, spin–orbit coupling mixes them, which can brighten a weak or forbidden transition, though not one that parity forbids.", "The onsets share the error of HSE06's gap. In our tests on 35 oxides of early transition metals to which it gave over 4 eV, HSE06's gap was always wider than the measured one, mostly an edge of absorption, by 1.0 eV on average.", "Coordinates of k are in the reciprocal axes of the conventional cell.", "The remaining notes are on the crystal's structure and ground state.", "In our tests on thirteen oxides of pentavalent V, the gap in r²SCAN was from 13% narrower than the measured one to 30% wider, and more often wider.", "With spin–orbit coupling a gap in r²SCAN is usually too narrow, so it needn't be nearer the real one than the gap without."], "caution": "Some of these results are doubtful; see the notes after them.", "values": {"refractive_index_at_long_wavelengths": 2.07, "electronic_permittivity": 4.28, "refractive_index_at_589_nm": 2.13, "refractive_index_at_589_nm_by_polarisation": {"along a": 2.13, "along b": 2.14, "along c": 2.11}, "birefringence_at_long_wavelengths": 0.028, "birefringence_at_589_nm": 0.033, "abbe_number": 25, "onset_of_direct_absorption_at_1_per_μm_eV": 4.93, "onset_above_band_gap_eV": 0.24, "onset_of_direct_absorption_at_10_per_μm_eV": 5.06, "direct_absorption_at_589_nm_per_μm": 0, "efficiency_of_an_ideal_solar_cell_0.5_μm_thick_by_direct_absorption_percent": 0.0}, "structure": {"cell": {"a": 7.926, "b": 5.897, "c": 10.452}, "sites": [["Tl", "4c", 0.171, 0.25, 0.0723], ["Ba", "4c", 0.496, 0.25, 0.7961], ["V", "4c", 0.2201, 0.25, 0.4201], ["O", "4c", 0.0049, 0.25, 0.4269], ["O", "4c", 0.2928, 0.25, 0.5751], ["O", "8d", 0.2143, 0.5073, 0.8448]], "relaxed_in": "r²SCAN", "starting_structure": "a measured one from the Crystallography Open Database"}, "ground_state": {"method": "r²SCAN", "program": "dft", "energy_above_hull_meV_per_atom": 0, "magnetic_order": "none"}, "notes_on_the_results": {"notes": ["Every transition is moved up by 0.88 eV, which makes the least direct gap 4.90 eV, as in HSE06. The band gap in HSE06 is 4.69 eV, and without phonons nothing is absorbed between the two.", "The transition across r²SCAN's least direct gap, at a point near k = (0, 0.23, 0), is forbidden or nearly so: its Kane energy 2|p|²/m is under 0.01 eV. The first transition at that point whose mean Kane energy is 1 eV or more lies 0.52 eV higher.", "The polarisations' onsets lie close together: their spread, from where one reaches 1 per μm to where all do, is 0.08 eV.", "Up to 12 eV, the mean ε₂, smoothed by 0.1 eV, has peaks of 5.9 at 5.8 eV and 6.9 at 8.1 eV.", "Spin–orbit coupling, which is left out, narrows the least direct gap by 0.14 eV, and may move the onsets by as much."]}, "run_times": {"this_property": ["HSE06 single point with band energies (28 atoms, 18 k-points, bands at 9 k-points): 35 s on 16 vCPUs (AMD EPYC).", "r²SCAN single point with independent-particle optics, 2 runs (28 atoms, 36 k-points): 52 s (1 k-point for the optics, 93 empty bands) and 19 min (138 empty bands, k·p interpolation between the k-points) on 4 vCPUs (AMD EPYC).", "Together these used 90 vCPU-minutes."]}}